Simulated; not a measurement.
{"material": "RhO₂ on BAs(110)", "family": "metallic compounds on III–V and II–VI semiconductors", "design": {"semiconductor": "BAs", "face": "(110)", "contact": "RhO2"}, "name": "RhO₂ on BAs(110)", "semiconductor": "BAs", "semiconductor_face": "(110)", "contact": "RhO2", "contact_structure": "relaxed from COD 1538934", "contact_space_group": "P4_2/mnm", "spin": "none, so any magnetic order is left out", "terminating_element": null, "segregated_element": null, "method": "Periodic cells of alternating semiconductor and contact, each with two interfaces and its own orientation of the contact, which takes the strain. The learned potential PET-MAD chose each cell's endings and arrangement. Our DFT code then relaxed all but the semiconductor's middle in r²SCAN (PAW, 480 eV). A barrier joins r²SCAN's Fermi level to the bulk's HSE06 band edges through the electrostatic potential in that middle, with spin–orbit coupling in the valence edge. It and the interface energy are means of the cell's two interfaces. The interface energy is against the bulk semiconductor and the strained contact, whose strain energy is the learned potential's, at the chemical potentials given, which are in the middle of any range that is left free, and against the pure element for any added atoms. That with no reservoir has each cell at the potentials that favour it least, of those that the two crystals allow. A relaxation has settled once its forces are under 0.12 eV/Å and the next step promises under 0.03 eV, or once they are under 0.35 eV/Å and two steps have gained under 0.03 eV.", "check_against_measurements": {"summary": "This method failed its comparison with measurements on such contacts. Against 47 published barriers of cleanly laid contacts on III–V crystals, nearly all pure metals and two on an antimony-covered face, it was 0.30 eV off (root mean square), and 0.19 eV too low on average. The difference between two contacts on one crystal was 0.22 eV off, which is worse than the 0.17 eV of predicting none, though the difference between two semiconductors under one metal did beat that. These compounds, the ordered alloys and interface energies are unchecked. So these values are this method's, and aren't known to be a real contact's.", "properties": {}}, "notes": ["arsenic's chemical potential is against its layers as r²SCAN relaxed them, which lie much further apart than in grey arsenic", "every interface is clean and at 0 K; the search lets the outer 3 to 4 Å of each crystal mix, which for a reactive metal can take up most or all of the contact, as that may be only 11 Å thick", "the search is short and can miss the lowest arrangement, and the barriers have no image lowering or band bending", "the k-mesh is shifted to leave out the zone's centre, so states at a band's very edge aren't sampled; a negative barrier means that the Fermi level lies in the band, and its size is rough", "VASP supplied the band edges' small steps from the k-mesh to the true extrema, and the spin–orbit shift"], "caution": "Some of these results are doubtful; see the notes after them.", "electron_barrier_eV": 1.35, "hole_barrier_eV": 0.41, "hse06_band_gap_eV": 1.76, "interface_energy_J_per_m2": -1.86, "interface_energy_with_no_reservoir_J_per_m2": -1.17, "values_are": "means over the cells", "cells_without_a_result": 0, "barrier_standard_error_eV": 0.1, "barrier_standard_error_is": "from the 0.14 eV by which such a contact's cells usually scatter", "chemical_potentials_against_the_elements_eV": {"B": -0.1, "As": -0.1, "Rh": -1.43, "O": -0.71}, "cells": [{"contact_face": "(001)", "contact_strains_percent": [6.7, 0.6], "area_angstrom2": 64.8, "formula": "As48B50O61Rh27", "electron_barrier_eV": 1.32, "hole_barrier_eV": 0.44, "interface_energy_J_per_m2": -1.67, "rough_electron_barriers_at_the_semiconductors_upper_and_lower_faces_from_the_field_in_its_middle_eV": [1.42, 1.22], "k_mesh": [4, 4, 1], "largest_force_eV_per_angstrom": 0.165, "relaxation_settled": true, "thickest_mixed_layer_angstrom": 3.0, "contact_atoms": 88, "contact_atoms_over_3.6_angstrom_from_the_semiconductors": 43, "structure_from_the_learned_potential": {"lattice_angstrom": [[-6.769, 0.0, 0.0], [-3.384, -9.573, 0.0], [1.513, -2.382, 35.746]], "species": ["Rh", "Rh", "Rh", "O", "O", "O", "O", "O", "O", "O", "O", "Rh", "O", "Rh", "O", "O", "Rh", "O", "B", "Rh", "Rh", "O", "O", "Rh", "O", "O", "O", "O", "B", "B", "As", "B", "As", "As", "O", "As", "O", "B", "As", "B", "B", "As", "As", "B", "As", "B", "As", "B", "As", "B", "As", "B", "As", "B", "As", "B", "As", "B", "As", "B", "As", "B", "As", "B", "As", "B", "As", "B", "As", "B", "As", "B", "As", "B", "As", "B", "As", "B", "As", "B", "As", "B", "As", "B", "As", "B", "As", "B", "As", "B", "As", "B", "As", "B", "As", "B", "As", "B", "As", "B", "As", "B", "As", "B", "B", "As", "As", "As", "B", "As", "As", "B", "B", "As", "B", "B", "As", "As", "As", "As", "B", "As", "B", "O", "O", "O", "O", "O", "O", "B", "B", "B", "B", "O", "O", "O", "O", "Rh", "Rh", "O", "Rh", "O", "Rh", "O", "O", "Rh", "O", "O", "Rh", "O", "O", "O", "O", "O", "O", "O", "Rh", "Rh", "Rh", "O", "O", "O", "Rh", "Rh", "Rh", "O", "O", "O", "O", "O", "O", "O", "O", "O", "Rh", "Rh", "Rh", "O", "O", "O", "Rh", "Rh", "Rh", "O", "O", "O"], "cartesian_positions_angstrom": [[-3.622, -6.127, -13.503], [-7.026, -2.868, -13.435], [-6.941, -9.328, -13.422], [-7.058, -7.389, -13.494], [-7.091, -0.974, -13.418], [-6.952, -4.838, -13.444], [-3.6, -8.091, -13.43], [-3.663, -4.18, -13.425], [-3.47, -1.705, -13.375], [-2.266, -6.245, -12.059], [-5.004, -6.228, -12.037], [-7.015, -6.221, -11.988], [-1.499, -2.823, -11.866], [-3.417, -3.035, -11.888], [-5.712, -9.167, -11.801], [-5.545, -2.412, -11.779], [-3.756, -9.124, -11.798], [-8.367, -9.537, -11.645], [-4.959, -1.288, -11.181], [-3.63, -6.83, -10.795], [-6.939, -8.319, -10.563], [-3.487, -4.551, -10.484], [-7.075, -4.877, -10.4], [-7.013, -2.808, -10.232], [-4.218, -1.57, -10.01], [-0.252, -0.721, -9.948], [-8.705, -7.158, -9.693], [-5.322, -7.396, -9.674], [-3.549, -4.317, -9.148], [-7.255, -4.816, -9.077], [-5.046, -2.87, -8.858], [-0.114, -0.103, -8.71], [-1.794, -3.36, -8.505], [-8.539, -8.427, -8.496], [-3.751, -5.422, -8.295], [-5.145, -8.484, -8.294], [-6.442, -5.436, -8.187], [-5.03, -2.193, -6.884], [-6.777, -1.138, -6.808], [-8.485, -7.254, -6.77], [-1.675, -2.343, -6.763], [-3.31, -1.06, -6.751], [-3.43, -6.095, -6.699], [-5.083, -7.287, -6.627], [-6.767, -6.15, -6.612], [-6.765, -4.755, -5.096], [-8.468, -8.397, -5.047], [-3.388, -4.747, -5.115], [-5.068, -8.432, -4.981], [-3.382, -0.002, -5.03], [-5.068, -3.535, -5.19], [-6.768, -0.012, -5.07], [-1.688, -3.568, -5.1], [-5.077, -2.393, -3.384], [-6.769, -5.983, -3.384], [-1.692, -2.393, -3.384], [-3.384, -5.983, -3.384], [-5.077, -7.18, -3.384], [-3.384, -1.197, -3.384], [-8.461, -7.18, -3.384], [-6.769, -1.197, -3.384], [-3.384, 0.0, -1.692], [-5.077, -3.59, -1.692], [-6.769, 0.0, -1.692], [-1.692, -3.59, -1.692], [-3.384, -4.786, -1.692], [-5.077, -8.376, -1.692], [-6.769, -4.786, -1.692], [-8.461, -8.376, -1.692], [-5.077, -7.18, 0.0], [-3.384, -1.197, 0.0], [-8.461, -7.18, 0.0], [-6.769, -1.197, 0.0], [-1.692, -2.393, 0.0], [-3.384, -5.983, 0.0], [-5.077, -2.393, 0.0], [-6.769, -5.983, 0.0], [-3.384, -4.786, 1.692], [-5.077, -8.376, 1.692], [-6.769, -4.786, 1.692], [-8.461, -8.376, 1.692], [-6.769, 0.0, 1.692], [-1.692, -3.59, 1.692], [-3.384, 0.0, 1.692], [-5.077, -3.59, 1.692], [-1.692, -2.393, 3.384], [-3.384, -5.983, 3.384], [-5.077, -2.393, 3.384], [-6.769, -5.983, 3.384], [-8.461, -7.18, 3.384], [-6.769, -1.197, 3.384], [-5.077, -7.18, 3.384], [-3.384, -1.197, 3.384], [-6.774, -0.011, 5.069], [-1.685, -3.574, 5.066], [-3.401, -0.019, 5.104], [-5.07, -3.566, 5.123], [-6.755, -4.76, 5.047], [-8.473, -8.393, 5.034], [-3.381, -4.773, 5.081], [-5.086, -8.391, 5.083], [-8.43, -7.186, 6.675], [-6.76, -5.973, 6.698], [-1.706, -2.386, 6.759], [-5.077, -7.188, 6.764], [-3.393, -5.98, 6.771], [-6.769, -1.167, 6.796], [-3.388, -1.211, 6.854], [-5.116, -2.422, 6.911], [-8.3, -8.363, 8.349], [-1.789, -3.608, 8.404], [-6.96, -4.88, 8.415], [-3.339, -9.449, 8.446], [-5.011, -8.25, 8.528], [-3.516, -4.771, 8.526], [-6.642, -9.569, 8.576], [-5.224, -3.641, 8.712], [-7.536, -6.466, 9.732], [-3.369, -6.34, 9.867], [-6.773, -1.125, 9.994], [-1.569, -2.477, 10.136], [-3.296, -1.288, 10.304], [-5.15, -2.218, 10.478], [-1.196, -3.399, 11.113], [-4.317, -6.154, 11.466], [-7.671, -7.828, 11.841], [-2.94, -0.56, 11.863], [-3.643, -8.465, 11.835], [-7.304, -5.407, 12.097], [-4.4, -7.411, 12.158], [-8.103, -4.19, 12.197], [-5.394, -2.289, 12.215], [-7.913, -6.647, 12.415], [-5.538, -1.111, 12.953], [-5.515, -3.328, 13.099], [-5.3, -7.333, 13.19], [-2.109, -3.924, 13.225], [-8.956, -8.655, 13.232], [-5.507, -5.339, 13.261], [-8.936, -6.66, 13.324], [-2.105, -1.369, 13.472], [-7.55, -8.639, 14.676], [-5.493, -8.691, 14.71], [-3.426, -2.064, 14.736], [-4.151, -5.22, 14.718], [-5.502, -2.11, 14.757], [-0.801, -2.014, 14.787], [-3.475, -8.782, 14.745], [-2.137, -5.273, 14.764], [-6.774, -5.252, 14.776], [-2.092, -4.049, 16.267], [-5.438, -0.884, 16.284], [-5.463, -7.227, 16.24], [-2.175, -0.192, 16.286], [-8.906, -6.56, 16.234], [-5.476, -3.347, 16.284], [-2.112, -2.119, 16.292], [-8.874, -8.529, 16.223], [-5.462, -5.307, 16.265], [-0.785, -2.107, 17.792], [-7.555, -8.46, 17.744], [-4.146, -5.284, 17.779], [-5.482, -2.118, 17.797], [-5.492, -8.477, 17.753], [-2.086, -5.311, 17.773], [-3.43, -2.163, 17.802], [-3.422, -8.519, 17.746], [-6.786, -5.317, 17.772], [-2.052, -4.062, 19.296], [-5.464, -0.864, 19.301], [-5.455, -7.234, 19.267], [-2.139, -0.175, 19.272], [-8.881, -6.552, 19.283], [-5.508, -3.371, 19.305], [-2.11, -2.122, 19.302], [-8.874, -8.493, 19.253], [-5.46, -5.3, 19.289], [-0.788, -2.08, 20.817], [-7.552, -8.474, 20.763], [-4.155, -5.258, 20.81], [-5.479, -2.141, 20.834], [-5.485, -8.48, 20.771], [-2.081, -5.304, 20.82], [-3.405, -2.204, 20.827], [-3.434, -8.499, 20.757], [-6.784, -5.375, 20.816]]}, "structure_relaxed_in_r2scan": {"lattice_angstrom": [[-6.769, 0.0, 0.0], [-3.384, -9.573, 0.0], [1.484, -2.403, 35.732]], "species": ["Rh", "Rh", "Rh", "O", "O", "O", "O", "O", "O", "O", "O", "Rh", "O", "Rh", "O", "O", "Rh", "O", "B", "Rh", "Rh", "O", "O", "Rh", "O", "O", "O", "O", "B", "B", "As", "B", "As", "As", "O", "As", "O", "B", "As", "B", "B", "As", "As", "B", "As", "B", "As", "B", "As", "B", "As", "B", "As", "B", "As", "B", "As", "B", "As", "B", "As", "B", "As", "B", "As", "B", "As", "B", "As", "B", "As", "B", "As", "B", "As", "B", "As", "B", "As", "B", "As", "B", "As", "B", "As", "B", "As", "B", "As", "B", "As", "B", "As", "B", "As", "B", "As", "B", "As", "B", "As", "B", "As", "B", "B", "As", "As", "As", "B", "As", "As", "B", "B", "As", "B", "B", "As", "As", "As", "As", "B", "As", "B", "O", "O", "O", "O", "O", "O", "B", "B", "B", "B", "O", "O", "O", "O", "Rh", "Rh", "O", "Rh", "O", "Rh", "O", "O", "Rh", "O", "O", "Rh", "O", "O", "O", "O", "O", "O", "O", "Rh", "Rh", "Rh", "O", "O", "O", "Rh", "Rh", "Rh", "O", "O", "O", "O", "O", "O", "O", "O", "O", "Rh", "Rh", "Rh", "O", "O", "O", "Rh", "Rh", "Rh", "O", "O", "O"], "cartesian_positions_angstrom": [[-3.574, -6.106, -13.491], [-6.993, -2.854, -13.42], [-6.916, -9.336, -13.4], [-6.962, -7.381, -13.476], [-7.048, -0.966, -13.396], [-6.924, -4.827, -13.425], [-3.593, -8.07, -13.425], [-3.589, -4.167, -13.42], [-3.482, -1.699, -13.354], [-2.206, -6.252, -12.05], [-4.96, -6.204, -12.019], [-6.964, -6.212, -11.969], [-1.491, -2.866, -11.884], [-3.4, -3.033, -11.874], [-5.662, -9.173, -11.773], [-5.534, -2.436, -11.777], [-3.719, -9.104, -11.786], [-8.332, -9.561, -11.657], [-4.948, -1.309, -11.179], [-3.58, -6.842, -10.794], [-6.927, -8.313, -10.561], [-3.472, -4.556, -10.508], [-7.084, -4.856, -10.384], [-7.014, -2.793, -10.217], [-4.2, -1.602, -10.013], [-0.226, -0.721, -9.948], [-8.61, -7.205, -9.707], [-5.309, -7.305, -9.701], [-3.579, -4.329, -9.166], [-7.28, -4.83, -9.058], [-5.058, -2.899, -8.854], [-0.138, -0.096, -8.715], [-1.817, -3.339, -8.522], [-8.553, -8.456, -8.462], [-3.679, -5.47, -8.329], [-5.167, -8.462, -8.356], [-6.418, -5.384, -8.165], [-5.049, -2.206, -6.876], [-6.796, -1.143, -6.808], [-8.492, -7.257, -6.76], [-1.706, -2.337, -6.753], [-3.336, -1.039, -6.795], [-3.429, -6.093, -6.706], [-5.088, -7.29, -6.658], [-6.769, -6.144, -6.613], [-6.773, -4.764, -5.091], [-8.469, -8.403, -5.037], [-3.392, -4.753, -5.115], [-5.077, -8.428, -4.992], [-3.389, -0.013, -5.036], [-5.074, -3.544, -5.187], [-6.775, -0.008, -5.07], [-1.696, -3.569, -5.102], [-5.077, -2.393, -3.384], [-6.769, -5.983, -3.384], [-1.692, -2.393, -3.384], [-3.384, -5.983, -3.384], [-5.077, -7.18, -3.384], [-3.384, -1.197, -3.384], [-8.461, -7.18, -3.384], [-6.769, -1.197, -3.384], [-3.384, 0.0, -1.692], [-5.077, -3.59, -1.692], [-6.769, 0.0, -1.692], [-1.692, -3.59, -1.692], [-3.384, -4.786, -1.692], [-5.077, -8.376, -1.692], [-6.769, -4.786, -1.692], [-8.461, -8.376, -1.692], [-5.077, -7.18, 0.0], [-3.384, -1.197, 0.0], [-8.461, -7.18, 0.0], [-6.769, -1.197, 0.0], [-1.692, -2.393, 0.0], [-3.384, -5.983, 0.0], [-5.077, -2.393, 0.0], [-6.769, -5.983, 0.0], [-3.384, -4.786, 1.692], [-5.077, -8.376, 1.692], [-6.769, -4.786, 1.692], [-8.461, -8.376, 1.692], [-6.769, 0.0, 1.692], [-1.692, -3.59, 1.692], [-3.384, 0.0, 1.692], [-5.077, -3.59, 1.692], [-1.692, -2.393, 3.384], [-3.384, -5.983, 3.384], [-5.077, -2.393, 3.384], [-6.769, -5.983, 3.384], [-8.461, -7.18, 3.384], [-6.769, -1.197, 3.384], [-5.077, -7.18, 3.384], [-3.384, -1.197, 3.384], [-6.77, -0.004, 5.073], [-1.691, -3.578, 5.06], [-3.4, -0.015, 5.105], [-5.078, -3.575, 5.116], [-6.764, -4.765, 5.049], [-8.469, -8.383, 5.047], [-3.385, -4.775, 5.085], [-5.082, -8.388, 5.085], [-8.442, -7.178, 6.696], [-6.766, -5.97, 6.696], [-1.707, -2.384, 6.748], [-5.085, -7.181, 6.762], [-3.398, -5.977, 6.77], [-6.77, -1.188, 6.783], [-3.394, -1.213, 6.839], [-5.107, -2.428, 6.897], [-8.339, -8.353, 8.38], [-1.743, -3.606, 8.383], [-6.914, -4.876, 8.442], [-3.364, -9.454, 8.455], [-5.053, -8.271, 8.516], [-3.467, -4.779, 8.558], [-6.674, -9.583, 8.559], [-5.197, -3.639, 8.69], [-7.43, -6.441, 9.766], [-3.261, -6.331, 9.913], [-6.77, -1.168, 9.982], [-1.58, -2.498, 10.16], [-3.294, -1.286, 10.29], [-5.12, -2.225, 10.504], [-1.234, -3.434, 11.113], [-4.26, -6.165, 11.5], [-7.623, -7.837, 11.891], [-2.931, -0.559, 11.834], [-3.62, -8.512, 11.851], [-7.266, -5.41, 12.126], [-4.356, -7.438, 12.176], [-8.098, -4.213, 12.217], [-5.385, -2.31, 12.232], [-7.878, -6.656, 12.442], [-5.535, -1.124, 12.97], [-5.529, -3.341, 13.128], [-5.25, -7.344, 13.209], [-2.109, -3.965, 13.24], [-8.925, -8.67, 13.257], [-5.473, -5.346, 13.288], [-8.913, -6.668, 13.337], [-2.083, -1.306, 13.482], [-7.53, -8.642, 14.711], [-5.471, -8.692, 14.727], [-3.392, -2.06, 14.752], [-4.124, -5.257, 14.742], [-5.497, -2.129, 14.771], [-0.793, -2.023, 14.807], [-3.453, -8.785, 14.769], [-2.115, -5.296, 14.771], [-6.758, -5.268, 14.78], [-2.086, -4.06, 16.278], [-5.442, -0.898, 16.302], [-5.448, -7.247, 16.239], [-2.148, -0.208, 16.312], [-8.877, -6.579, 16.255], [-5.461, -3.363, 16.298], [-2.09, -2.147, 16.305], [-8.857, -8.541, 16.25], [-5.447, -5.321, 16.275], [-0.772, -2.138, 17.804], [-7.539, -8.475, 17.761], [-4.138, -5.306, 17.786], [-5.466, -2.13, 17.811], [-5.483, -8.491, 17.764], [-2.082, -5.323, 17.781], [-3.418, -2.162, 17.806], [-3.405, -8.519, 17.763], [-6.774, -5.326, 17.779], [-2.068, -4.069, 19.302], [-5.457, -0.877, 19.314], [-5.456, -7.245, 19.276], [-2.104, -0.185, 19.282], [-8.865, -6.559, 19.288], [-5.482, -3.383, 19.315], [-2.098, -2.128, 19.307], [-8.858, -8.506, 19.269], [-5.456, -5.316, 19.294], [-0.776, -2.103, 20.823], [-7.526, -8.49, 20.768], [-4.154, -5.277, 20.82], [-5.469, -2.152, 20.84], [-5.465, -8.494, 20.78], [-2.085, -5.307, 20.82], [-3.396, -2.203, 20.835], [-3.422, -8.469, 20.764], [-6.784, -5.379, 20.813]]}}, {"contact_face": "(110)", "contact_strains_percent": [6.7, 3.4], "area_angstrom2": 64.8, "formula": "As50B53O56Rh24", "electron_barrier_eV": 1.39, "hole_barrier_eV": 0.37, "interface_energy_J_per_m2": -2.05, "rough_electron_barriers_at_the_semiconductors_upper_and_lower_faces_from_the_field_in_its_middle_eV": [1.49, 1.28], "k_mesh": [4, 4, 1], "largest_force_eV_per_angstrom": 0.102, "relaxation_settled": true, "thickest_mixed_layer_angstrom": 2.3, "contact_atoms": 80, "contact_atoms_over_3.6_angstrom_from_the_semiconductors": 41, "structure_from_the_learned_potential": {"lattice_angstrom": [[6.769, 0.0, 0.0], [0.0, 9.573, 0.0], [3.308, -1.993, 35.563]], "species": ["O", "O", "O", "O", "O", "Rh", "Rh", "Rh", "Rh", "Rh", "Rh", "O", "O", "O", "O", "O", "O", "O", "B", "B", "O", "O", "As", "O", "B", "B", "O", "As", "B", "As", "B", "B", "As", "As", "As", "B", "B", "As", "As", "As", "B", "B", "B", "As", "As", "B", "B", "As", "B", "As", "B", "As", "B", "As", "B", "As", "B", "As", "B", "As", "B", "As", "B", "As", "B", "As", "B", "As", "B", "As", "B", "As", "B", "As", "B", "As", "B", "As", "B", "As", "B", "As", "B", "As", "B", "As", "B", "As", "B", "As", "B", "As", "B", "As", "B", "As", "B", "As", "B", "As", "B", "As", "As", "B", "As", "As", "B", "B", "B", "As", "B", "As", "B", "B", "As", "As", "B", "As", "O", "B", "As", "As", "B", "B", "O", "O", "O", "As", "O", "B", "O", "O", "O", "O", "O", "O", "O", "Rh", "Rh", "Rh", "Rh", "Rh", "Rh", "O", "O", "O", "O", "O", "O", "O", "O", "O", "O", "O", "O", "O", "Rh", "Rh", "Rh", "Rh", "Rh", "Rh", "O", "O", "O", "O", "O", "O", "O", "O", "O", "O", "O", "O", "Rh", "Rh", "Rh", "Rh", "Rh", "Rh", "O", "O", "O"], "cartesian_positions_angstrom": [[1.705, 8.425, -14.092], [1.842, 2.003, -14.076], [1.763, 5.231, -14.065], [6.397, 6.79, -13.148], [6.389, 0.45, -13.116], [5.166, 5.135, -13.039], [5.142, 2.03, -13.025], [1.726, 3.599, -12.929], [1.538, 6.862, -12.915], [1.555, 0.4, -12.874], [5.257, 8.388, -12.83], [6.43, 3.583, -12.797], [3.84, 3.601, -12.759], [3.816, 6.788, -12.685], [3.733, 0.306, -12.49], [1.682, 2.002, -11.576], [1.242, 8.437, -11.511], [1.444, 5.512, -11.343], [4.025, 6.426, -11.359], [4.075, 0.453, -11.155], [4.953, 5.473, -11.106], [5.009, 1.511, -11.033], [6.503, 8.308, -10.505], [3.177, 6.888, -10.392], [2.002, 6.204, -10.329], [1.668, 2.474, -10.27], [3.572, 9.38, -10.076], [6.74, 3.59, -9.956], [5.079, 2.458, -9.958], [3.407, 3.592, -9.934], [3.445, 0.156, -8.682], [6.754, 9.561, -8.629], [1.663, 1.214, -8.558], [1.637, 5.876, -8.361], [5.102, 6.001, -8.395], [6.717, 4.762, -8.345], [3.413, 4.793, -8.333], [5.141, 1.252, -8.31], [3.393, 8.398, -6.912], [0.004, 8.394, -6.852], [1.697, 7.212, -6.817], [1.677, 2.368, -6.789], [5.081, 7.202, -6.771], [3.391, 3.56, -6.71], [6.765, 3.58, -6.689], [5.098, 2.397, -6.652], [0.007, -0.015, -5.105], [5.074, 6.011, -5.075], [0.007, 4.814, -5.05], [5.079, 1.167, -5.036], [3.38, -0.022, -5.135], [1.7, 6.013, -5.086], [3.381, 4.8, -5.055], [1.692, 1.182, -5.09], [1.692, 2.393, -3.384], [0.0, 8.376, -3.384], [1.692, 7.18, -3.384], [0.0, 3.59, -3.384], [5.077, 2.393, -3.384], [3.384, 8.376, -3.384], [5.077, 7.18, -3.384], [3.384, 3.59, -3.384], [3.384, 4.786, -1.692], [1.692, 1.197, -1.692], [3.384, 0.0, -1.692], [1.692, 5.983, -1.692], [0.0, 4.786, -1.692], [5.077, 1.197, -1.692], [0.0, 0.0, -1.692], [5.077, 5.983, -1.692], [5.077, 7.18, 0.0], [3.384, 3.59, 0.0], [5.077, 2.393, 0.0], [3.384, 8.376, 0.0], [1.692, 7.18, 0.0], [0.0, 3.59, 0.0], [1.692, 2.393, 0.0], [0.0, 8.376, 0.0], [0.0, 0.0, 1.692], [5.077, 5.983, 1.692], [0.0, 4.786, 1.692], [5.077, 1.197, 1.692], [3.384, 0.0, 1.692], [1.692, 5.983, 1.692], [3.384, 4.786, 1.692], [1.692, 1.197, 1.692], [1.692, 2.393, 3.384], [0.0, 8.376, 3.384], [1.692, 7.18, 3.384], [0.0, 3.59, 3.384], [5.077, 2.393, 3.384], [3.384, 8.376, 3.384], [5.077, 7.18, 3.384], [3.384, 3.59, 3.384], [3.389, 4.797, 5.061], [1.681, 1.184, 5.056], [3.381, -0.005, 5.08], [1.691, 5.996, 5.102], [0.002, 4.792, 5.075], [5.075, 1.198, 5.081], [-0.01, -0.011, 5.086], [5.084, 5.996, 5.079], [3.38, 3.574, 6.698], [1.706, 2.379, 6.726], [3.385, 8.384, 6.789], [-0.001, 3.562, 6.775], [5.062, 7.178, 6.794], [5.07, 2.362, 6.794], [1.681, 7.199, 6.826], [-0.002, 8.407, 6.824], [6.742, 5.005, 8.198], [1.756, 1.26, 8.44], [3.443, 0.04, 8.446], [3.257, 4.661, 8.447], [4.992, 5.922, 8.484], [5.106, 1.29, 8.556], [0.006, 0.067, 8.552], [1.667, 6.018, 8.59], [3.09, 3.786, 9.53], [2.611, 2.563, 9.838], [3.422, 8.374, 10.099], [6.714, 8.334, 10.118], [5.045, 7.077, 10.254], [1.614, 7.207, 10.563], [2.954, 2.057, 10.99], [4.888, 6.21, 11.279], [3.957, 9.554, 11.39], [6.076, 3.934, 11.461], [1.583, 6.598, 11.783], [2.925, 0.931, 11.836], [0.909, 3.287, 11.969], [1.61, 0.251, 12.015], [6.097, 8.029, 13.087], [5.926, 1.552, 13.118], [6.09, 4.839, 13.098], [3.459, 4.782, 13.156], [3.321, 1.488, 13.18], [4.667, 3.154, 13.269], [4.751, 6.409, 13.266], [1.459, 4.863, 13.256], [1.451, 8.082, 13.267], [4.757, 9.487, 13.387], [1.11, 1.692, 13.344], [3.482, 7.96, 13.428], [1.39, 6.456, 14.424], [1.267, 3.315, 14.469], [1.278, 0.054, 14.487], [4.896, 6.406, 15.197], [4.968, 0.013, 15.245], [4.802, 3.204, 15.24], [0.185, 4.843, 16.459], [0.19, 8.009, 16.45], [0.177, 1.655, 16.435], [2.774, 4.843, 16.329], [2.776, 8.022, 16.334], [2.752, 1.637, 16.33], [4.861, 4.816, 16.406], [4.88, 7.997, 16.419], [4.86, 1.635, 16.428], [1.485, 6.438, 16.393], [1.465, 0.044, 16.404], [1.47, 3.268, 16.398], [4.851, 6.412, 17.61], [4.856, 0.021, 17.626], [4.836, 3.229, 17.624], [1.562, 6.42, 18.326], [1.572, 0.022, 18.297], [1.584, 3.239, 18.288], [3.636, 4.837, 19.579], [3.636, 8.012, 19.583], [3.652, 1.627, 19.596], [6.221, 4.823, 19.495], [6.225, 8.01, 19.487], [6.227, 1.636, 19.486], [1.548, 4.83, 19.516], [1.542, 7.998, 19.523], [1.564, 1.63, 19.462], [4.926, 6.425, 19.526], [4.941, 0.038, 19.533], [4.937, 3.234, 19.541], [1.4, 6.411, 20.749], [1.511, 0.074, 20.664], [1.568, 3.176, 20.637]]}, "structure_relaxed_in_r2scan": {"lattice_angstrom": [[6.769, 0.0, 0.0], [0.0, 9.573, 0.0], [3.238, -1.885, 35.696]], "species": ["O", "O", "O", "O", "O", "Rh", "Rh", "Rh", "Rh", "Rh", "Rh", "O", "O", "O", "O", "O", "O", "O", "B", "B", "O", "O", "As", "O", "B", "B", "O", "As", "B", "As", "B", "B", "As", "As", "As", "B", "B", "As", "As", "As", "B", "B", "B", "As", "As", "B", "B", "As", "B", "As", "B", "As", "B", "As", "B", "As", "B", "As", "B", "As", "B", "As", "B", "As", "B", "As", "B", "As", "B", "As", "B", "As", "B", "As", "B", "As", "B", "As", "B", "As", "B", "As", "B", "As", "B", "As", "B", "As", "B", "As", "B", "As", "B", "As", "B", "As", "B", "As", "B", "As", "B", "As", "As", "B", "As", "As", "B", "B", "B", "As", "B", "As", "B", "B", "As", "As", "B", "As", "O", "B", "As", "As", "B", "B", "O", "O", "O", "As", "O", "B", "O", "O", "O", "O", "O", "O", "O", "Rh", "Rh", "Rh", "Rh", "Rh", "Rh", "O", "O", "O", "O", "O", "O", "O", "O", "O", "O", "O", "O", "O", "Rh", "Rh", "Rh", "Rh", "Rh", "Rh", "O", "O", "O", "O", "O", "O", "O", "O", "O", "O", "O", "O", "Rh", "Rh", "Rh", "Rh", "Rh", "Rh", "O", "O", "O"], "cartesian_positions_angstrom": [[1.661, 8.338, -14.134], [1.875, 1.917, -14.113], [1.744, 5.15, -14.115], [6.362, 6.712, -13.198], [6.37, 0.366, -13.15], [5.138, 5.05, -13.07], [5.133, 1.962, -13.053], [1.715, 3.522, -12.984], [1.498, 6.778, -12.943], [1.532, 0.307, -12.909], [5.212, 8.306, -12.871], [6.423, 3.502, -12.807], [3.831, 3.537, -12.803], [3.778, 6.699, -12.72], [3.701, 0.235, -12.502], [1.698, 1.911, -11.597], [1.184, 8.333, -11.507], [1.364, 5.513, -11.307], [4.01, 6.364, -11.39], [4.015, 0.43, -11.17], [4.923, 5.395, -11.126], [4.962, 1.472, -11.049], [6.43, 8.293, -10.514], [3.176, 6.841, -10.416], [1.972, 6.221, -10.341], [1.672, 2.491, -10.366], [3.5, 9.376, -10.079], [6.728, 3.544, -9.975], [5.051, 2.431, -10.002], [3.414, 3.602, -9.988], [3.42, 0.173, -8.713], [6.745, 9.552, -8.645], [1.646, 1.242, -8.535], [1.637, 5.871, -8.364], [5.116, 5.996, -8.418], [6.725, 4.738, -8.349], [3.414, 4.789, -8.356], [5.13, 1.242, -8.318], [3.385, 8.399, -6.911], [0.003, 8.392, -6.844], [1.69, 7.204, -6.81], [1.678, 2.377, -6.771], [5.083, 7.2, -6.789], [3.399, 3.559, -6.715], [6.765, 3.57, -6.674], [5.1, 2.389, -6.656], [0.006, -0.011, -5.104], [5.076, 6.004, -5.078], [0.006, 4.815, -5.051], [5.076, 1.164, -5.036], [3.38, -0.023, -5.131], [1.698, 6.011, -5.084], [3.384, 4.799, -5.063], [1.696, 1.18, -5.084], [1.692, 2.393, -3.384], [0.0, 8.376, -3.384], [1.692, 7.18, -3.384], [0.0, 3.59, -3.384], [5.077, 2.393, -3.384], [3.384, 8.376, -3.384], [5.077, 7.18, -3.384], [3.384, 3.59, -3.384], [3.384, 4.786, -1.692], [1.692, 1.197, -1.692], [3.384, 0.0, -1.692], [1.692, 5.983, -1.692], [0.0, 4.786, -1.692], [5.077, 1.197, -1.692], [0.0, 0.0, -1.692], [5.077, 5.983, -1.692], [5.077, 7.18, 0.0], [3.384, 3.59, 0.0], [5.077, 2.393, 0.0], [3.384, 8.376, 0.0], [1.692, 7.18, 0.0], [0.0, 3.59, 0.0], [1.692, 2.393, 0.0], [0.0, 8.376, 0.0], [0.0, 0.0, 1.692], [5.077, 5.983, 1.692], [0.0, 4.786, 1.692], [5.077, 1.197, 1.692], [3.384, 0.0, 1.692], [1.692, 5.983, 1.692], [3.384, 4.786, 1.692], [1.692, 1.197, 1.692], [1.692, 2.393, 3.384], [0.0, 8.376, 3.384], [1.692, 7.18, 3.384], [0.0, 3.59, 3.384], [5.077, 2.393, 3.384], [3.384, 8.376, 3.384], [5.077, 7.18, 3.384], [3.384, 3.59, 3.384], [3.386, 4.785, 5.068], [1.677, 1.181, 5.064], [3.379, -0.008, 5.084], [1.69, 5.979, 5.07], [-0.002, 4.787, 5.071], [5.056, 1.204, 5.081], [-0.027, 0.008, 5.061], [5.077, 5.986, 5.084], [3.352, 3.576, 6.729], [1.704, 2.354, 6.747], [3.388, 8.378, 6.807], [-0.023, 3.521, 6.76], [5.064, 7.176, 6.784], [5.066, 2.326, 6.817], [1.663, 7.214, 6.716], [-0.004, 8.412, 6.757], [6.645, 4.968, 8.143], [1.807, 1.229, 8.482], [3.497, 0.005, 8.5], [3.18, 4.697, 8.489], [4.925, 5.914, 8.498], [5.173, 1.265, 8.634], [0.095, -0.002, 8.511], [1.491, 6.098, 8.448], [2.98, 3.867, 9.573], [2.613, 2.599, 9.89], [3.634, 8.414, 10.262], [6.994, 8.037, 9.93], [5.173, 7.006, 10.318], [1.858, 7.515, 11.079], [3.048, 2.083, 10.999], [5.069, 6.177, 11.378], [4.183, 9.657, 11.472], [6.232, 4.003, 11.554], [1.758, 6.563, 11.976], [3.087, 1.001, 11.902], [1.073, 3.334, 12.083], [1.791, 0.302, 12.097], [6.224, 8.066, 13.216], [6.091, 1.602, 13.316], [6.23, 4.867, 13.226], [3.603, 4.833, 13.287], [3.462, 1.589, 13.226], [4.828, 3.228, 13.37], [4.891, 6.448, 13.379], [1.604, 4.892, 13.404], [1.6, 8.146, 13.401], [4.898, 9.546, 13.483], [1.272, 1.749, 13.441], [3.634, 8.02, 13.488], [1.55, 6.498, 14.568], [1.381, 3.346, 14.592], [1.474, 0.116, 14.599], [4.93, 6.446, 15.314], [4.972, 0.048, 15.361], [4.801, 3.227, 15.356], [0.223, 4.88, 16.519], [0.234, 8.048, 16.51], [0.222, 1.687, 16.512], [2.811, 4.876, 16.49], [2.814, 8.059, 16.507], [2.799, 1.676, 16.487], [4.904, 4.849, 16.522], [4.916, 8.031, 16.531], [4.912, 1.667, 16.54], [1.526, 6.478, 16.509], [1.513, 0.081, 16.513], [1.515, 3.3, 16.508], [4.909, 6.445, 17.713], [4.912, 0.056, 17.722], [4.9, 3.263, 17.721], [1.524, 6.455, 18.434], [1.521, 0.053, 18.405], [1.54, 3.274, 18.397], [3.616, 4.862, 19.637], [3.619, 8.046, 19.637], [3.622, 1.658, 19.646], [6.197, 4.856, 19.633], [6.201, 8.039, 19.63], [6.202, 1.671, 19.611], [1.526, 4.86, 19.612], [1.517, 8.037, 19.619], [1.528, 1.662, 19.556], [4.909, 6.456, 19.632], [4.912, 0.067, 19.633], [4.912, 3.267, 19.639], [1.38, 6.446, 20.839], [1.514, 0.108, 20.753], [1.547, 3.208, 20.73]]}}], "notes_on_the_results": {"notes": ["in all of its cells the two crystals have mixed, so the interface isn't abrupt: the barrier there is that of the mixed layer found, and not of the contact's own crystal and face, and the interface energy includes the heat of that reaction, as far as this thin cell and short search let it go", "the search could add or remove atoms at the chemical potentials given, as if from a reservoir, and the interface energy includes what that gained; had the two crystals been their only source, with pure elements left over, the same cells would give −1.17 J/m², or less if those elements reacted in turn"]}, "run_times": ["structure search with the learned potential PET-MAD, 2 runs (183 to 186 atoms): 955 to 978 s each on 16 vCPUs (AMD EPYC).", "r²SCAN relaxation in our DFT code, 2 runs (183 to 186 atoms): 758 to 927 s each on 16 vCPUs (Intel Xeon).", "r²SCAN single point in our DFT code (186 atoms): 1,709 s on 16 vCPUs (Intel Xeon).", "r²SCAN single point in our DFT code (183 atoms): 294 s on 16 vCPUs (AMD EPYC)."]}